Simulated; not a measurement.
{"formula": "Ag6CuSe4", "space_group": "I-42m", "property": "Bader charges", "method": {"name": "r²SCAN, with Bader's analysis of the density", "program": "our DFT code", "known_error": "In our tests on over 100 crystals, our DFT code's and VASP's mean charges of an element differed by 0.01 e in the median, and by about 0.3 e at most, in perchlorates, where our DFT code's match a calculation with all the electrons."}, "notes": ["Sites are numbered by element in the order of the structure's list, and are given only where an element's atoms differ by 0.05 e or more.", "A Bader charge is not an oxidation state: in a salt it's usually smaller, and in an alloy it also counts how the atoms share the space.", "Our own script averages the atoms' charges, and gives any maximum of the density on a bond between two like atoms of a non-metal or metalloid to those atoms.", "Electrons between the atoms, as in an electride, count as an atom's unless the density has a maximum there."], "structure": {"cell": {"a": 5.66, "c": 13.645}, "sites": [["Ag", "4c", 0, 0.5, 0], ["Ag", "8i", 0.2281, 0.2281, 0.3449], ["Cu", "2a", 0, 0, 0], ["Se", "8i", 0.2355, 0.2355, 0.1368]], "relaxed_in": "r²SCAN", "starting_structure": "a calculated one from the Alexandria database"}, "values": {"mean_charges_e": {"Ag": 0.33, "Cu": 0.4, "Se": -0.6}, "charges_of_unlike_sites_e": {"Ag1": 0.26, "Ag2": 0.37}, "mean_basin_volumes_Å3": {"Ag": 18.5, "Cu": 12.2, "Se": 23.9}}, "ground_state": {"method": "r²SCAN", "program": "our DFT code", "energy_above_hull_meV_per_atom": 57, "magnetic_order": "none"}, "run_times": {"this_property": ["Our DFT code, r²SCAN single point with Bader charges (11 atoms, 392 k-points): 75 s on 4 vCPUs (Intel Xeon)."]}}